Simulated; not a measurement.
{"formula": "Zn3N2", "space_group": "Ia-3", "property": "band gap", "method": {"name": "HSE06, without phonons or spin–orbit coupling, but for the values that name the coupling", "program": "our DFT code"}, "notes": ["The change that spin–orbit coupling makes to the gap is from HSE06 made self-consistent with it."], "caution": "The crystal's structure or ground state is in some doubt; see the notes after the results.", "values": {"band_gap_eV": 0.92, "gap_type": "direct", "valence_top_at": "Γ", "conduction_bottom_at": "Γ", "least_direct_gap_eV": 0.92, "band_gap_with_spin_orbit_eV": 0.91, "least_direct_gap_with_spin_orbit_eV": 0.91}, "measured": ["The measured band gap is 0.99 eV, extrapolated to remove the Moss–Burstein shift, at an unstated temperature, from optical measurements, on single-crystalline films, taken here to be of the form with space group Ia-3 (John et al., Journal of Applied Physics, 2021).", "A measured gap includes the effects of vibrations and of spin–orbit coupling, which usually narrow it, and an optical one is lower again by the exciton's binding. Where the gap is indirect, a value that isn't said to be direct or indirect may be the lowest direct gap.", "Measured on Zn3N2 (cubic, Ia-3): band gap 1.23 eV (film).", "Measured on Zn3N2 (cubic anti-bixbyite, Ia-3): band gap 1.2 eV (film, optical transmittance and reflectance).", "Measured on Zn3N2 (cubic anti-bixbyite, Ia-3): optical gap 1.32 eV (film, optical transmittance and reflectance).", "Measured on Zn3N2 (Ia-3): optical gap 1.28 eV (film, optical transmission).", "Measured on Zn3N2 (cubic anti-bixbyite, Ia-3): optical gap 1.35 eV (film, optical transmittance and reflectance)."], "structure": {"cell": {"a": 9.716}, "sites": [["Zn", "48e", 0.0997, 0.1484, 0.6234], ["N", "8a", 0, 0, 0], ["N", "24d", 0.2706, 0, 0.25]], "relaxed_in": "r²SCAN", "starting_structure": "a calculated one from the Materials Project"}, "ground_state": {"method": "r²SCAN", "program": "our DFT code", "energy_above_hull_meV_per_atom": 0, "band_gap_eV": 0.12, "magnetic_order": "none"}, "notes_on_the_results": {"notes": ["The remaining notes are on the crystal's structure and ground state.", "Only estimates put some other structures of this formula higher, so one may still be lower. They rest partly on a stored DFT result in ABINIT's r²SCAN, shifted by a fit to the scale of our DFT code's r²SCAN, and partly on a structure that a learned potential relaxed, and DFT didn't."], "on_the_method": {"known_error": "In our tests on 27 semiconductors to which it gave under 1 eV, HSE06 missed the measured gap by 0.2 eV on average."}}, "run_times": {"this_property": ["Our DFT code, HSE06 single point, 2 runs (40 atoms): 14 s (2×2×2 k-mesh) and 46 s (32 k-points) on 16 vCPUs (AMD EPYC).", "Our DFT code, HSE06 single point with band energies (40 atoms, 32 k-points, bands at 2 k-points): 46 s on 32 vCPUs (AMD EPYC).", "Our DFT code, HSE06 single point with band energies (40 atoms, 2×2×2 k-mesh, bands at 2 k-points): 32 s on 16 vCPUs (AMD EPYC).", "Our DFT code, r²SCAN+SOC single point with band energies (40 atoms, 3×3×3 k-mesh, with a search for the band edges over many further k-points): 19 s on 16 vCPUs (AMD EPYC).", "Our DFT code, HSE06+SOC single point (40 atoms, 2×2×2 k-mesh): 75 s on 32 vCPUs (AMD EPYC).", "Our DFT code, HSE06+SOC single point with band energies (40 atoms, 2×2×2 k-mesh, bands at 2 k-points): 2.8 min on 32 vCPUs (AMD EPYC).", "Together these used 3.1 vCPU-hours."]}}